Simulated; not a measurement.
{"formula": "BaFe2S3", "space_group": "Pm", "property": "surface energy and band edges", "of": {"face": "(1 0 1)", "terminations": ["S, with Fe at 1.24 Å beneath it as cut", "S, with Fe at 1.24 Å beneath it as cut"]}, "method": {"name": "r²SCAN on a slab", "program": "dft", "known_error": "Magnets with a gap are untested, and on ten faces of other crystals ionisation energies were on average 0.8 eV too low in r²SCAN and 0.4 eV off in HSE06, and up to 1.7 and 1.1 too low."}, "notes": ["Those differ slightly, which adds to the error of any difference between the runs, and can by itself fail a check.", "The slab was started in the crystal's magnetic order, and no other was tried at the face.", "The band edges are the crystal's own, and leave out the face's states in the gap, which either side may hold.", "The moments are sizes, for each element's outermost atoms, however deep those lie. Each is within a sphere whose radius is about 0.4 of its atom's shortest bond, so a change in that bond at the face changes the value by that alone.", "The cut isn't flat, but goes round some atoms.", "The cut breaks 13.1 Ba–S (3.33 to 3.35 Å) bonds per nm², besides 6.5 Ba–S (4.05 to 4.14 Å) contacts, for the two new faces together.", "The slab's two sides end in the same planes, but their atoms may lie differently, so its energy and stress are their means, and any pair of numbers has one for each.", "The slab's atoms weren't shaken in DFT, so any distortion that orders the orbitals at the face may have been missed. In our tests with a U on six faces whose ions have a choice of orbitals, shaking lowered two surface energies, by 12 and 23%.", "The slab is bare and stoichiometric. A learned potential (PET-OMat) chose its cut and starting positions, from which r²SCAN relaxed it, with its middle held. A reconstruction may have been missed.", "The remaining notes are on the crystal's structure and ground state.", "The crystal's structure is within 0.1 Å of space group Amm2.", "r²SCAN can choose the wrong magnetic order, or give one to a crystal that really has none."], "caution": "The crystal's structure or ground state is in some doubt; see the notes after the results.", "structure": {"cell": {"a": 7.314, "b": 5.238, "c": 7.32, "beta": 106}, "sites": [["Ba", "1a", 0, 0, 0], ["Ba", "1b", 0.3894, 0.5, 0.6129], ["Fe", "2c", 0.5454, 0.2394, 0.1621], ["Fe", "2c", 0.8427, 0.2397, 0.4551], ["S", "1a", 0.105, 0, 0.4717], ["S", "1a", 0.5231, 0, 0.8986], ["S", "1a", 0.5645, 0, 0.4422], ["S", "1b", 0.2905, 0.5, 0.1378], ["S", "1b", 0.8065, 0.5, 0.1934], ["S", "1b", 0.871, 0.5, 0.711]], "relaxed_in": "r²SCAN", "starting_structure": "a measured one from the Crystallography Open Database", "slab": {"atoms": 120, "thickness_A": 22.0, "surface_cell": {"a": 10.48, "b": 12.81, "gamma": 65.9}}}, "values": {"mean_surface_energy_J_per_m2": 0.49, "ionisation_energy_eV": [6.0, 6.04], "electron_affinity_eV": [4.87, 4.92], "filled_surface_states_above_valence_top_eV": 0.57, "mean_tensile_surface_stress_averaged_over_directions_N_per_m": -0.6, "outer_atoms_move_out_from_slab_middle_A": [{"S": {"least": -0.33, "greatest": -0.15}}, {"S": {"least": -0.32, "greatest": -0.17}}], "moment_within_spheres_of_topmost_atoms_μB": [{"Fe": 3.14}, {"Fe": 3.15}], "their_moment_within_spheres_in_the_crystal_μB": [{"Fe": 3.1}, {"Fe": 3.1}]}, "ground_state": {"method": "r²SCAN", "program": "dft", "energy_above_hull_meV_per_atom": 0, "magnetic_order": "antiferromagnetic"}, "notes_on_the_results": {"notes": ["A calculation of the band edges in HSE06 failed.", "The remaining notes are on the crystal's structure and ground state.", "The crystal's relaxation began in space group Cmcm with 12 atoms in the primitive cell, and didn't keep that symmetry.", "Without a U, the gap in r²SCAN of a compound with moments on an open d shell can be several times too narrow."]}, "run_times": {"this_property": ["The learned potential PET-OMat, first guess at the structure, which DFT may not use (24 atoms): 13 s on 4 vCPUs (AMD EPYC).", "The learned potential PET-OMat, screening and relaxations of candidate slabs, 6 runs (at most 96 atoms): from 78 s (1 face) to 5.1 min (12 faces) on 16 vCPUs (AMD EPYC), summing to 15 min.", "r²SCAN single point, 25 runs (spin-polarised): from 18 s (24 atoms, 24 k-points) to 6.4 min (144 atoms, 6 k-points, cell with vacuum) on 16 vCPUs (AMD EPYC), summing to 56 min.", "r²SCAN single point, 2 runs (144 atoms, spin-polarised, cell with vacuum): 19 min (24 k-points) and 22 min (36 k-points) on 32 vCPUs (Intel Xeon).", "r²SCAN single point (144 atoms, 4 k-points, spin-polarised, cell with vacuum): 24 min on 32 vCPUs (AMD EPYC).", "r²SCAN relaxation in a fixed cell, 5 runs (spin-polarised, cell with vacuum): from 98 s (72 atoms, 4 k-points, 7 steps) to 13 min (144 atoms, 6 k-points, 6 steps) on 16 vCPUs (AMD EPYC), summing to 31 min.", "r²SCAN relaxation in a fixed cell (144 atoms, 9 k-points, spin-polarised, cell with vacuum, 6 steps): 6.8 min on 32 vCPUs (AMD EPYC).", "r²SCAN single point with band energies, 3 runs (spin-polarised, cell with vacuum): from 12 min (120 atoms, 9 k-points, bands at 10 k-points) to 18 min (144 atoms, 6 k-points, bands at 12 k-points) on 16 vCPUs (AMD EPYC), summing to 49 min.", "r²SCAN single point with band energies (24 atoms, 12 k-points, bands at 1 k-point, spin-polarised): 38 s on 4 vCPUs (AMD EPYC).", "HSE06 single point with band energies (24 atoms, 12 k-points, bands at 9 k-points, spin-polarised): 3.6 min on 16 vCPUs (AMD EPYC).", "HSE06 single point, out of memory, 3 runs (4 k-points, spin-polarised, cell with vacuum): from 15 s (72 atoms) to 26 s (96 atoms) on 16 vCPUs (AMD EPYC), summing to 64 s.", "Together these used 80 vCPU-hours.", "These runs were for 6 cuts of its faces together."]}}